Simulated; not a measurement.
{"formula": "C10H8Cl2HgN2S2", "space_group": "C2/c", "property": "effective masses", "method": {"name": "r²SCAN+rVV10 without spin–orbit coupling or phonons, as the bare bands' conductivity masses, averaged over each edge's carriers at 300 K", "program": "The DFT code and BoltzTraP2 26.3.1"}, "notes": ["A carrier's mass is the harmonic mean over directions.", "The distance to the next band is the least at one k-point, among the states within 0.1 eV of the edge.", "Spin–orbit coupling splits a degenerate valence top, and can make the holes' density-of-states mass lighter.", "Coordinates of k are in the reciprocal axes of the conventional cell.", "The remaining notes are on the crystal's structure and ground state.", "The gap in r²SCAN+rVV10 is typically 20 to 30% too narrow, by our tests."], "caution": "Some of these results are doubtful; see the notes after them.", "structure": {"cell": {"a": 12.915, "b": 9.46, "c": 11.171, "beta": 92.19}, "sites": [["N", "8f", 0.024, 0.1663, 0.0876], ["H", "8f", 0.1109, 0.3041, 0.6473], ["H", "8f", 0.1216, 0.1251, 0.4859], ["H", "8f", 0.171, 0.2223, 0.15], ["H", "8f", 0.1949, 0.4076, -0.0026], ["Hg", "4e", 0, -0.0019, 0.25], ["C", "8f", 0.0434, 0.3704, 0.9115], ["C", "8f", 0.0466, 0.29, 0.5834], ["C", "8f", 0.0526, 0.1898, 0.4935], ["C", "8f", 0.1103, 0.2439, 0.0825], ["C", "8f", 0.1235, 0.3472, -0.0032], ["S", "8f", 0.0652, 0.5021, 0.8034], ["Cl", "8f", 0.1796, 0.0484, 0.7898]], "relaxed_in": "r²SCAN+rVV10", "starting_structure": "a measured one from the Crystallography Open Database"}, "values": {"electron_mass_mₑ": 6.5, "electron_masses_by_direction_mₑ": {"along b": 5.1, "along [101]": 7.3, "at 9° from [10−1]": 7.6}, "electron_density_of_states_mass_mₑ": 9.6, "effective_density_of_conduction_states_at_300_K_per_cm3": 7.5e+20, "conduction_bottom_at": "zone-boundary point k = (0.5, 0.5, 0)", "distance_to_the_next_conduction_band_eV": 0.0, "hole_mass_mₑ": 7.4, "hole_masses_by_direction_mₑ": {"at 3° from a": 4.5, "along b": 7.7, "at 3° from the normal to the ab plane": 19}, "hole_density_of_states_mass_mₑ": 9.7, "effective_density_of_valence_states_at_300_K_per_cm3": 7.6e+20, "valence_top_at": "zone-boundary point k = (0, 0, 0.5)", "distance_to_the_next_valence_band_eV": 0.0}, "ground_state": {"method": "r²SCAN+rVV10", "program": "dft", "energy_above_hull_meV_per_atom": 288, "magnetic_order": "none"}, "notes_on_the_results": {"notes": ["Two bands meet at the valence top."], "on_the_method": {"known_error": "We have no test on bands as narrow as its electrons' and holes', whose masses depend strongly on the functional, and whose real carriers often hop as small polarons."}}, "run_times": {"this_property": ["r²SCAN+rVV10 single point with band energies, 6 runs (50 atoms, 18 k-points): from 12 s (bands at 2 k-points) to 62 s (bands at 320 k-points) on 16 vCPUs (AMD EPYC), summing to 3.9 min.", "BoltzTraP2, band interpolation and Boltzmann transport (50 atoms, 11 bands, 405 irreducible k-points): 5 s on 4 vCPUs (AMD EPYC).", "Together these used 62 vCPU-minutes."]}}